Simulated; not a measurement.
{"formula": "K6OBr3", "space_group": "R-3c", "property": "relaxed structure and formation energy", "method": {"name": "r²SCAN+rVV10", "program": "dft"}, "notes": ["A learned potential took the relaxation's first steps, and DFT finished it. No distortion of lower symmetry was looked for, except any that an order of spins or orbitals brings, so the crystal may be unstable against one.", "The formation energy is relative to bcc K, O₂ molecules and solid Br₂.", "Our list of phases has no other structure of this formula, so none was compared.", "r²SCAN+rVV10 can choose the wrong magnetic order, or give one to a crystal that really has none."], "caution": "Some of these results are doubtful; see the notes after them.", "values": {"formation_energy_eV_per_atom": -1.54, "energy_above_hull_meV_per_atom": 18, "cohesive_energy_eV_per_atom": 2.82, "band_gap_eV": 0.61, "gap_is_direct": false, "least_direct_gap_eV": 0.87, "density_g_per_cm3": 2.41, "volume_Å3_per_atom": 33.74, "magnetic_order": "antiferromagnetic", "kind_of_order_is_decided_in_this_method": true, "net_moment_μB_per_formula_unit": 0.0, "dimensions_of_bonding": 3, "is_polar": false, "nearest_neighbours_Å": {"K–O": 2.57, "K–Br": 3.33}, "neighbours": {"K": "1 O at 2.57 Å and 4 Br at 3.33 to 3.47 Å [KOBr₄ square pyramid]", "O": "6 K at 2.57 Å", "Br": "8 K at 3.33 to 3.47 Å"}, "shortest_distances_of_other_pairs_Å": {"K–K": 3.6}, "lowest_mixture_of_other_formulas": [{"formula": "K6OBr4", "space_group": "R-3c", "share_of_atoms": 0.825, "formation_energy_eV_per_atom": -1.779, "structure_is_by_analogy": true}, {"formula": "K", "share_of_atoms": 0.1}, {"formula": "K2O", "space_group": "Fm-3m", "share_of_atoms": 0.075, "formation_energy_eV_per_atom": -1.214, "structure_is_from": "the Materials Project"}], "energy_above_that_mixture_meV_per_atom": 18}, "structure": {"cell": {"a": 12.509, "c": 14.938}, "sites": [["K", "36f", 0.0241, 0.1768, 0.3987], ["O", "6b", 0, 0, 0], ["Br", "18e", 0.3724, 0, 0.25]], "relaxed_in": "r²SCAN+rVV10", "before_relaxation": {"source": "a calculated one from the Alexandria database", "space_group": "R-3c", "cell": {"a": 12.918, "c": 15.293}, "sites": [["K", "36f", 0.0258, 0.1768, 0.4007], ["O", "6b", 0, 0, 0], ["Br", "18e", 0.3685, 0, 0.25]]}}, "notes_on_the_results": {"notes": ["The hull is built from a list of measured and predicted phases of these elements, in the same method. Most of those were relaxed by a learned potential and then loosely by DFT, which in a few left the potential's cell as it was. Unlike the crystal, the competing phases and elements weren't searched for opposed orders of spins that no one atom holds, which could lower some of them.", "The relaxed crystal is itself among the listed phases, one from Alexandria.", "Each spin is spread over several atoms or lies between them. The spin density's absolute value adds up to 0.90 μB per formula unit, and the moments within atomic spheres, without their signs, to 0.06. The state that counts as parallel spins has a net moment of 0.99 μB per formula unit.", "In rougher runs, whose k-points may differ, another magnetic order lies only 0.9 meV per K above the one that is given, and has a gap in r²SCAN+rVV10 that is about 0.3 eV narrower.", "The band gap is indirect, from the zone-boundary point k = (0, 1, 0.5) to Γ. The least direct gap lies at the zone-boundary point k = (0.5, 0, 0.5). Here k is in the reciprocal axes of the conventional cell."], "on_the_method": {"known_error": "On compounds with a large volume per atom in our tests, it missed measured formation enthalpies by 0.06 eV per atom and volumes by 1.7% on average. Its competing phases and elements may have used any of our builds. Put on one zero, their energies agreed within 0.13 meV per atom in nine of ten, but about one magnetic run in fifty ended in another state."}}, "run_times": {"relaxation_and_ground_state": ["The learned potential PET-MAD, first guess at the structure, which DFT may not use (20 atoms): 13 s on 4 vCPUs (AMD EPYC).", "r²SCAN+rVV10 single point, 12 runs (20 atoms): from 9 s (3×3×3 k-mesh, spin-polarised) to 38 s (54 k-points, spin-polarised, light settings) on 16 vCPUs, summing to 2.8 min.", "r²SCAN+rVV10 relaxation, 3 runs (20 atoms, 4 steps): from 11 s (54 k-points) to 17 s (54 k-points, spin-polarised) on 16 vCPUs (AMD EPYC), summing to 42 s.", "r²SCAN+rVV10 single point, 16 runs (spin-polarised): from 45 s (20 atoms, 3×3×3 k-mesh, light settings) to 6.2 min (20 atoms, 128 k-points) on 4 vCPUs (Intel Xeon), summing to 38 min.", "r²SCAN+rVV10 single point, 3 runs (40 atoms, spin-polarised): from 2.0 min (64 k-points) to 5.9 min (4×4×4 k-mesh) on 16 vCPUs (Intel Xeon), summing to 12 min.", "r²SCAN+rVV10 single point with band energies (20 atoms, 128 k-points, bands at 42 k-points, spin-polarised): 1.9 min on 16 vCPUs (Intel Xeon).", "r²SCAN+rVV10 single point with band energies (20 atoms, 128 k-points, bands at 24 k-points, spin-polarised): 4.0 min on 4 vCPUs (Intel Xeon).", "Together these used 7.4 vCPU-hours."]}}